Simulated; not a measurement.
{"formula": "NiPd6Zn2", "space_group": "P4_2/mnm", "property": "electric field gradients and quadrupole couplings", "method": {"name": "r²SCAN", "program": "our DFT code", "known_error": "In our tests on 74 crystals, none a known magnet or with a U, 83 quadrupole couplings lay typically 10% from the measured ones, but small ones can be far off, and in four salts with nearly degenerate d orbitals Fe's Mössbauer splittings were mostly 1.6 to 3 times too large."}, "notes": ["The gradients are for atoms at rest. Vzz is the tensor's principal value of largest size. A coupling is the size of eQVzz/h, for the isotope's tabulated quadrupole moment Q (Stone, IAEA, INDC(NDS)-0833, 2021). A site's number counts its element's sites in the structure's order.", "The gradient at Ni is less sure than the known error says. In our repeats of gradients over 0.3 × 10²¹ V/m² that passed our other checks, our DFT code's and VASP's sizes differed by over a quarter at 17 of 48 sites of Ni and 12 of 44 of Ir, against 4% of all others.", "The gradients are those of the magnetic state, whose order, uneven filling of the orbitals or slight distortion can give a site a gradient or an asymmetry that the structure's symmetry forbids. Where it makes a site's atoms differ, the largest is given. An NQR line leaves out the hyperfine field of that order, which would split it.", "The remaining notes are on the crystal's structure and ground state.", "r²SCAN can give a metal moments that are too large, or that the real one lacks, and can choose the wrong order."], "caution": "Some of these results are doubtful; see the notes after them.", "structure": {"cell": {"a": 7.927, "c": 4.048}, "sites": [["Ni", "2a", 0, 0, 0], ["Pd", "4f", 0.3643, 0.3643, 0], ["Pd", "8i", 0.0204, 0.324, 0], ["Zn", "4g", 0.3091, 0.6909, 0]], "relaxed_in": "r²SCAN", "starting_structure": "a calculated one from the Alexandria database"}, "values": {"sites": {"Ni": {"Vzz_1e21_V_per_m2": 3.87, "asymmetry": 0.64, "isotope": "61Ni", "quadrupole_coupling_size_MHz": 15.2, "highest_NQR_line_MHz": 8.08}, "Pd1": {"Vzz_1e21_V_per_m2": -1.61, "asymmetry": 0.64, "isotope": "105Pd", "quadrupole_coupling_size_MHz": 25.8, "highest_NQR_line_MHz": 7.23}, "Pd2": {"Vzz_1e21_V_per_m2": 3.35, "asymmetry": 0.04, "isotope": "105Pd", "quadrupole_coupling_size_MHz": 53.5, "highest_NQR_line_MHz": 16.0}, "Zn": {"Vzz_1e21_V_per_m2": -0.93, "asymmetry": 0.76, "Vzz_axis": "at right angles to c", "isotope": "67Zn", "quadrupole_coupling_size_MHz": 2.73, "highest_NQR_line_MHz": 0.752}}}, "ground_state": {"method": "r²SCAN", "program": "our DFT code", "energy_above_hull_meV_per_atom": 13, "magnetic_order": "ferromagnetic"}, "notes_on_the_results": {"notes": ["The gradient at Pd1 and Pd2 is what is left of large parts that cancel. In our repeats of gradients over 0.3 × 10²¹ V/m² that passed our other checks, our DFT code's and VASP's sizes differed by over a quarter at 3 of 36 sites of Pd and 12 of 55 of Pt.", "At Ni, Pd1 and Pd2, a coarser mesh of k-points may change the gradient by up to a quarter, or by 0.04 × 10²¹ V/m² where it is small."]}, "run_times": {"this_property": ["Our DFT code, r²SCAN single point with electric field gradients, with its SCF unconverged, 2 runs (18 atoms, 704 k-points, spin-polarised): 7.1 to 22 min each on 16 vCPUs (Intel Xeon).", "Our DFT code, r²SCAN single point with electric field gradients (18 atoms, 704 k-points, spin-polarised): 7.5 min on 32 vCPUs (Intel Xeon).", "Our DFT code, r²SCAN single point with electric field gradients (18 atoms, 350 k-points, spin-polarised): 14 min on 16 vCPUs (Intel Xeon).", "Together these used 16 vCPU-hours."]}}